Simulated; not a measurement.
{"formula": "Ca2LuNbO6", "space_group": "P2_1/c", "property": "band gap", "method": {"name": "HSE06, without phonons or spin–orbit coupling, but for the values that name the coupling", "program": "dft"}, "notes": ["The change that spin–orbit coupling makes to the gap is from HSE06 made self-consistent with it."], "caution": "The crystal's structure or ground state is in some doubt; see the notes after the results.", "values": {"band_gap_eV": 5.01, "gap_type": "direct", "valence_top_at": "Γ", "conduction_bottom_at": "Γ", "least_direct_gap_eV": 5.01, "band_gap_with_spin_orbit_eV": 4.98, "least_direct_gap_with_spin_orbit_eV": 4.98}, "structure": {"cell": {"a": 5.552, "b": 5.766, "c": 9.719, "beta": 124.76}, "sites": [["Ca", "4e", 0.2623, 0.054, 0.7477], ["Lu", "2a", 0, 0, 0], ["Nb", "2d", 0.5, 0, 0.5], ["O", "4e", 0.1546, 0.0432, 0.2634], ["O", "4e", 0.2637, 0.6876, 0.0538], ["O", "4e", 0.3785, 0.213, 0.0617]], "relaxed_in": "r²SCAN", "starting_structure": "a calculated one from the Open Quantum Materials Database"}, "ground_state": {"method": "r²SCAN", "program": "dft", "energy_above_hull_meV_per_atom": 0, "band_gap_eV": 3.79, "magnetic_order": "none"}, "notes_on_the_results": {"notes": ["The remaining notes are on the crystal's structure and ground state.", "Learned potentials relaxed some other structures of this formula and put them higher, and DFT didn't calculate them, so one may still be lower."], "on_the_method": {"known_error": "In our tests on 35 oxides of early transition metals to which it gave over 4 eV, HSE06's gap was always wider than the measured one, mostly an edge of absorption, by 1.0 eV on average."}}, "run_times": {"this_property": ["HSE06 single point with band energies (20 atoms, 24 k-points, bands at 7 k-points): 28 s on 16 vCPUs (AMD EPYC).", "r²SCAN+SOC single point with band energies (20 atoms, 24 k-points, with a search for the band edges over many further k-points): 16 s on 16 vCPUs (AMD EPYC).", "HSE06+SOC single point (20 atoms, 24 k-points): 2.7 min on 16 vCPUs (AMD EPYC).", "Together these used 55 vCPU-minutes."]}}